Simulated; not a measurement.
{"step": "Pt(acac)* → Pt(CH3C(O)CHC(CH2)O)* + H*", "abbreviations": {"acac": "acetylacetonate, C5H7O2"}, "face": "Pt(111)", "about": "Part of a network of reactions for the thermal atomic layer deposition of Pt on itself. The slab was cut from the crystal at rev-vdW-DF2's lattice (a = 3.954 Å), and is 6.8 Å thick, with its lowest 50% of atoms held. In rev-vdW-DF2's tests of this slab with Cl, CO and an adatom, a finer k-mesh than the energies' moved an energy of adsorption by up to 0.02 eV (1.5%), a wider cell (where the site was the same) by 0.03 eV (1.7%), and more held layers by 0.04 eV (2.7%), where the percentages are of those energies' mean size.", "method": "Plane-wave PAW DFT in our DFT code. rev-vdW-DF2 made the structures and vibrations, from starts that learned potentials proposed, and r²SCAN+rVV10, optB88-vdW and RPBE are single points on those structures. optB88-vdW is close kin to rev-vdW-DF2, so their agreement shows little, and RPBE has no dispersion, so it binds large fragments too weakly. A star marks what is adsorbed. Each fragment is alone in its cell on a clean face, where a film that grows is crowded and rough. Energies are electronic, with no zero-point energy unless they say so. The slab is Pt76, with its lowest 38 atoms held, in a cell of 1.29 nm² by 25 Å, with a dipole correction. Its k-mesh is 2×2 shifted for structures and 3×3 shifted for energies, which are extrapolated from a Gaussian smearing of 0.2 eV. Each energy had a search for lower electronic states. rev-vdW-DF2's also tested for a magnet, and the other methods have spin only where it found one. Wavenumbers are with the slab held still, so by the reduced mass the stretch of a bond to one of its atoms is too low, by up to about half where that atom is much the lighter. Reactants and products are each at their lowest found, and apart, from runs that aren't among those timed here. Atoms count as bonded within 1.22 times the sum of their covalent radii plus 0.1 Å, and hollows of different stacking aren't told apart.", "search": "The learned potential PET-MAD began 18 scans and 40 guesses with the bonds half made, and refined the lowest, which it also tried at 24 other places. Another learned potential climbed from 32 copies of the lowest tops. DFT tried 3 of the lowest paths, and a lower one may exist. Moves between sites and conformers are taken to be faster than the step. One calculator jumped between all these structures, which is the likely cause of any warning on its trajectory's energy.", "known_errors": ["Against 15 barriers of small molecules on Ru, Rh, Ir and NiAl, derived from measurements (three are those of functionals that match molecular beams, one of them RPBE), the mean absolute error was 0.41 eV (46% of the mean size) in rev-vdW-DF2, 0.50 (55%) in r²SCAN+rVV10, 0.35 (39%) in optB88-vdW and 0.16 (18%) in RPBE. On average rev-vdW-DF2 put the 7 from the gas 0.56 eV (77%) too low, the 5 splittings on the surface 0.29 eV (31%) too low and the 3 recombinations 0.28 eV (22%) too high. In rev-vdW-DF2, 29 differences between them of over 0.2 eV (0.87 on average) were 58% off, and 86% had the right sign. So rev-vdW-DF2 missed our pass mark (0.2 eV and 25%, with differences under 50% off and 85% right in sign). RPBE met it. Trends between faces are barely tested. No measured case had a halogen, a precursor or a large ligand, or was on Mo or a silicide.", "In all 26 whole reactions that were checked against tabulated enthalpies (of metal halides, carbonyls and RuO₄), all four methods put the way from the gaseous precursor to the film too far uphill, by a mean 1.6 to 1.9 eV a molecule (47% to 57% of the mean size). Their spread doesn't show this error, and how it's shared among the steps is unknown.", "A random 162 steps were searched again on PET-MAD alone, about three times as hard and from another seed. In rev-vdW-DF2 its top was over 0.1 eV lower (about 14% of a typical barrier) in 24, and that much higher in 11. Only 10 of the lower ones were converged saddles that lead to the products, and those were at most 0.5 eV lower.", "As a test of the program alone, VASP made r²SCAN+rVV10 single points on the same structures for 1099 steps of smaller fragments without spin. Its barriers differed from our DFT code's by a mean 0.004 eV (0.6% of their mean size), and by at most 0.03."], "outcome": "The top is a saddle that was converged on DFT's forces, with a negative curvature along its mode. DFT relaxations from its two sides gave the structures before and after it. Those could stop at 0.05 eV/Å, so either may be a shelf and no true minimum.", "top_above_the_reactants_eV": {"rev-vdW-DF2": 0.79, "r²SCAN+rVV10": 0.58, "optB88-vdW": 0.93, "RPBE": 1.76, "range": "1.18 eV, 116% of their mean size (0.35 eV without RPBE)"}, "reaction_energy_eV": {"rev-vdW-DF2": -0.24, "r²SCAN+rVV10": -0.56, "optB88-vdW": -0.11, "RPBE": 0.76, "range": "1.32 eV, 316% of their mean size (0.45 eV without RPBE)", "signs": "differ, but only by RPBE's"}, "rates": {"about": "By transition-state theory, at kT/h over the highest in free energy of the top and the two sides, with no tunnelling, diffusion or count of equivalent paths. Where two fragments meet, a constant is per site, and is to be multiplied by both coverages. The adsorbate's atoms vibrate harmonically on a rigid slab, with imaginary modes and those under 50 cm⁻¹ raised to that, which understates the entropy of what is loosely bound.", "°C": [200, 300, 400], "forward": {"rev-vdW-DF2_zero_point_change_to_the_top_eV": -0.18, "rev-vdW-DF2_prefactor_over_the_top_at_300_°C_per_s": "1.5e+11", "log10_rate_constant_per_s": {"rev-vdW-DF2": [4.6, 5.8, 6.6], "r²SCAN+rVV10": [6.8, 7.6, 8.1], "optB88-vdW": [3.1, 4.6, 5.6], "RPBE": [-5.8, -2.8, -0.7], "range": [12.6, 10.4, 8.8], "range_without_RPBE": [3.7, 3.0, 2.5]}}, "backward": {"rev-vdW-DF2_zero_point_change_to_the_top_eV": -0.01, "rev-vdW-DF2_prefactor_over_the_top_at_300_°C_per_s": "1.5e+13", "log10_rate_constant_per_s": {"rev-vdW-DF2": [2.3, 4.2, 5.6], "r²SCAN+rVV10": [1.1, 3.2, 4.7], "optB88-vdW": [2.2, 4.2, 5.5], "RPBE": [2.6, 4.5, 5.8], "range": [1.5, 1.3, 1.1], "range_without_RPBE": [1.2, 1.0, 0.9]}}}, "in_rev-vdW-DF2": {"apart": {"Pt(acac)*": "Pt to 3 Pt", "Pt(CH3C(O)CHC(CH2)O)*": "Pt to 3 Pt; C to 1 Pt (×2)", "H*": "H to 3 Pt"}, "along_the_path": {"before": {"eV_against_the_top_on_the_structures_mesh": -0.71, "parting_C11–H14_Å": 1.1, "bonded": "Pt to 3 Pt; C to 1 Pt"}, "top": {"eV_against_the_top_on_the_structures_mesh": 0.0, "parting_C11–H14_Å": 1.45, "bonded": "Pt to 3 Pt; C to 1 Pt (×2); H to 1 Pt"}, "after": {"eV_against_the_top_on_the_structures_mesh": -0.91, "parting_C11–H14_Å": 3.44, "bonded": "Pt to 3 Pt; C to 1 Pt (×2); H to 3 Pt"}}, "at_the_top": {"bonds_to_the_slab_Å": {"Pt1–Pt(s)": [2.53, 2.57, 2.65], "C8–Pt(s)": [2.19], "C11–Pt(s)": [2.33], "H14–Pt(s)": [1.67]}, "own_bonds_Å": {"C2–C6": 1.5, "Pt1–O7": 2.12, "C6–O7": 1.26, "C6–C8": 1.47, "C8–C10": 1.5, "C10–C11": 1.47, "Pt1–O15": 2.18, "C10–O15": 1.27}, "bader_charge_e": 0.23, "bader_charges_e": {"Pt1": 0.39, "C2": 0.01, "C6": 0.82, "O7": -1.03, "C8": -0.08, "C10": 0.82, "C11": -0.11, "O15": -1.04}, "work_function_eV": {"clean": 5.95, "with_it": 4.91}, "d_band_centre_of_the_bonded_atoms_when_clean_eV": -2.18, "largest_move_of_a_slab_atom_Å": 0.22, "wavenumbers_cm-1": "859i 66 74 96 109 133 143 162 168 211 216 255 294 314 381 390 432 536 564 650 682 776 859 908 923 978 995 1032 1069 1136 1194 1325 1340 1395 1396 1419 1431 1486 1724 2930 2974 2978 2993 3051 3071", "structure_Å": "Pt1 0.00 0.00 1.94; C2 -4.11 0.42 3.40; H3 -4.14 0.75 4.45; H4 -4.29 -0.66 3.36; H5 -4.90 0.96 2.85; C6 -2.75 0.74 2.84; O7 -1.87 -0.16 2.94; C8 -2.51 2.10 2.31; H9 -3.28 2.80 2.68; C10 -1.14 2.65 2.54; C11 -0.97 4.11 2.46; H12 -0.14 4.45 3.10; H13 -1.87 4.72 2.59; H14 -0.13 4.70 1.43; O15 -0.13 1.96 2.88; Pt(s) -0.28 -1.73 0.07; Pt(s) -0.62 1.21 -0.20; Pt(s) 1.95 0.04 0.15; Pt(s) -3.14 2.21 0.22; Pt(s) -0.91 3.99 0.13"}}, "run_times": ["a search for a fragment's poses with the learned potential PET-MAD (91 atoms): 1,266 s on 16 vCPUs (Intel Xeon).", "a search for a step's saddles with the learned potential PET-MAD (91 atoms): 756 s on 16 vCPUs (AMD EPYC).", "rev-vdW-DF2 search for a saddle and its ends in our DFT code, with the learned potential PET-MAD choosing the steps, 2 runs (91 atoms): 1,287 to 2,824 s each on 16 vCPUs (Intel Xeon).", "rev-vdW-DF2 relaxation of a slab in our DFT code (76 atoms): 85 s on 16 vCPUs (Intel Xeon).", "rev-vdW-DF2 single point on a slab in our DFT code, with a search for lower electronic states, 3 runs (76 to 91 atoms): 26 to 653 s each on 16 vCPUs (AMD EPYC).", "r²SCAN+rVV10 single point on a slab in our DFT code, with a search for lower electronic states, 2 runs (76 to 91 atoms): 201 to 256 s each on 16 vCPUs (AMD EPYC).", "optB88-vdW single point on a slab in our DFT code, with a search for lower electronic states, 2 runs (76 to 91 atoms): 106 to 177 s each on 16 vCPUs (AMD EPYC, Intel Xeon).", "RPBE single point on a slab in our DFT code, with a search for lower electronic states, 2 runs (76 to 91 atoms): 57 to 88 s each on 16 vCPUs (AMD EPYC, Intel Xeon).", "searches for saddles and their ends with a learned potential, and not DFT (91 atoms): 24 s on one shared H100.", "rev-vdW-DF2 force constants of an adsorbate by finite differences in our DFT code, 3 runs (91 atoms): 1,142 to 2,702 s each on 16 vCPUs (AMD EPYC, Intel Xeon)."]}